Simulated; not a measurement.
{"series": "Atoms on a site of B, in monolayer h-BN", "what_changes": "what is put in", "about": "These values are gathered from the members' own records, and the series may have further members that aren't given here. A pair of members is compared in the methods that have both. The methods disagree on it if two put it in opposite orders, each by more than any stated margin, and it's otherwise too close to tell if one is within that margin. Signs are counted likewise. A percentage is null where the mean size is within the margin. Agreement between methods doesn't show that they're right.", "quantities": [{"quantity": "the neutral defect's formation energy, with every element from its own phase, in eV", "methods_and_checks": ["Plane-wave DFT, of single defects or pairs in free-standing monolayers, in cells of 72 to 252 sites at Γ, with no spin–orbit coupling. Each charge's lowest shape and spin was searched for, and charged cells are corrected to a lone defect. HSE06, r²SCAN+rVV10 and rev-vdW-DF2 are relaxed on their own lattices. The screened hybrid, whose exact exchange follows the sheet's screening, is a single point on HSE06's structure. X_Y is X on a site of Y, v a vacancy, ad an adatom and i an interstitial. The levels missed their lab check, by about 15% of the gap against 12 that were measured on substrates, and ordered those no better than chance. HSE06's type of doping was right in 24 of 26 cases. No formation energy was checked against a measurement."], "members": [{"member": "v_B", "HSE06": 10.52, "r²SCAN+rVV10": 10.06, "rev-vdW-DF2": 10.03}, {"member": "Li_B", "HSE06": 7.01, "r²SCAN+rVV10": 6.51, "rev-vdW-DF2": 6.38}, {"member": "Be_B", "note": "The defect bends or strains the whole cell, so its energies depend on the cell's size, and a substrate would change them.", "HSE06": 3.97, "r²SCAN+rVV10": 3.53, "rev-vdW-DF2": 3.23}, {"member": "C_B", "HSE06": 4.44, "r²SCAN+rVV10": 4.47, "rev-vdW-DF2": 4.31}, {"member": "N_B", "HSE06": 6.79, "r²SCAN+rVV10": 6.72, "rev-vdW-DF2": 6.39}, {"member": "O_B", "note": "At the charge 0 the same atoms were 3.5 eV lower as another defect, in HSE06, which isn't counted. The defect bends or strains the whole cell, so its energies depend on the cell's size, and a substrate would change them.", "HSE06": 8.03, "r²SCAN+rVV10": 7.75, "rev-vdW-DF2": 7.44}, {"member": "Na_B", "HSE06": 7.61, "r²SCAN+rVV10": 7.02, "rev-vdW-DF2": 6.95}, {"member": "Mg_B", "note": "The defect bends or strains the whole cell, so its energies depend on the cell's size, and a substrate would change them.", "HSE06": 6.17, "r²SCAN+rVV10": 5.71, "rev-vdW-DF2": 5.45}, {"member": "Al_B", "note": "The defect bends or strains the whole cell, so its energies depend on the cell's size, and a substrate would change them.", "HSE06": 2.73, "r²SCAN+rVV10": 2.61, "rev-vdW-DF2": 2.54}, {"member": "Si_B", "note": "The defect bends or strains the whole cell, so its energies depend on the cell's size, and a substrate would change them.", "HSE06": 3.1, "r²SCAN+rVV10": 2.94, "rev-vdW-DF2": 3.01}, {"member": "P_B", "note": "The defect bends or strains the whole cell, so its energies depend on the cell's size, and a substrate would change them.", "HSE06": 2.99, "r²SCAN+rVV10": 3.01, "rev-vdW-DF2": 2.95}, {"member": "K_B", "HSE06": 7.37, "r²SCAN+rVV10": 6.72, "rev-vdW-DF2": 6.66}, {"member": "Ca_B", "note": "The defect bends or strains the whole cell, so its energies depend on the cell's size, and a substrate would change them.", "HSE06": 5.46, "r²SCAN+rVV10": 4.92, "rev-vdW-DF2": 4.7}, {"member": "Sc_B", "note": "The defect bends or strains the whole cell, so its energies depend on the cell's size, and a substrate would change them.", "HSE06": 2.55, "r²SCAN+rVV10": 2.43, "rev-vdW-DF2": 2.38}, {"member": "Ti_B", "note": "The defect bends or strains the whole cell, so its energies depend on the cell's size, and a substrate would change them.", "HSE06": 3.35, "r²SCAN+rVV10": 3.47, "rev-vdW-DF2": 3.58}, {"member": "V_B", "note": "Its reservoir is a metal that HSE06 suits poorly. The defect bends or strains the whole cell, so its energies depend on the cell's size, and a substrate would change them.", "HSE06": 3.87, "r²SCAN+rVV10": 4.48, "rev-vdW-DF2": 4.83}, {"member": "Cr_B", "note": "Its reservoir is a metal that HSE06 suits poorly. The defect bends or strains the whole cell, so its energies depend on the cell's size, and a substrate would change them.", "HSE06": 4.58, "r²SCAN+rVV10": 4.63, "rev-vdW-DF2": 4.98}, {"member": "Mn_B", "note": "Its reservoir is a metal that HSE06 suits poorly. The defect bends or strains the whole cell, so its energies depend on the cell's size, and a substrate would change them.", "HSE06": 5.32, "r²SCAN+rVV10": 5.25, "rev-vdW-DF2": 5.72}, {"member": "Fe_B", "note": "Its reservoir is a metal that HSE06 suits poorly. The defect bends or strains the whole cell, so its energies depend on the cell's size, and a substrate would change them.", "HSE06": 5.66, "r²SCAN+rVV10": 6.12, "rev-vdW-DF2": 6.39}, {"member": "Co_B", "note": "Its reservoir is a metal that HSE06 suits poorly. The defect bends or strains the whole cell, so its energies depend on the cell's size, and a substrate would change them.", "HSE06": 6.1, "r²SCAN+rVV10": 6.38, "rev-vdW-DF2": 6.23}, {"member": "Ni_B", "note": "Its reservoir is a metal that HSE06 suits poorly. The defect bends or strains the whole cell, so its energies depend on the cell's size, and a substrate would change them.", "HSE06": 6.62, "r²SCAN+rVV10": 6.85, "rev-vdW-DF2": 6.82}, {"member": "Cu_B", "note": "The defect bends or strains the whole cell, so its energies depend on the cell's size, and a substrate would change them.", "HSE06": 7.79, "r²SCAN+rVV10": 7.58, "rev-vdW-DF2": 7.48}, {"member": "Zn_B", "note": "The defect bends or strains the whole cell, so its energies depend on the cell's size, and a substrate would change them.", "HSE06": 7.15, "r²SCAN+rVV10": 6.83, "rev-vdW-DF2": 6.59}, {"member": "Ga_B", "note": "The defect bends or strains the whole cell, so its energies depend on the cell's size, and a substrate would change them.", "HSE06": 4.32, "r²SCAN+rVV10": 4.28, "rev-vdW-DF2": 4.25}, {"member": "Ge_B", "note": "The defect bends or strains the whole cell, so its energies depend on the cell's size, and a substrate would change them.", "HSE06": 4.87, "r²SCAN+rVV10": 4.77, "rev-vdW-DF2": 4.71}, {"member": "As_B", "note": "The defect bends or strains the whole cell, so its energies depend on the cell's size, and a substrate would change them.", "HSE06": 4.04, "r²SCAN+rVV10": 4.05, "rev-vdW-DF2": 3.98}, {"member": "Sr_B", "note": "The defect bends or strains the whole cell, so its energies depend on the cell's size, and a substrate would change them.", "HSE06": 5.54, "r²SCAN+rVV10": 5.02, "rev-vdW-DF2": 4.84}, {"member": "Y_B", "note": "The defect bends or strains the whole cell, so its energies depend on the cell's size, and a substrate would change them.", "HSE06": 2.93, "r²SCAN+rVV10": 2.77, "rev-vdW-DF2": 2.69}, {"member": "Zr_B", "note": "The defect bends or strains the whole cell, so its energies depend on the cell's size, and a substrate would change them.", "HSE06": 4.16, "r²SCAN+rVV10": 4.08, "rev-vdW-DF2": 4.15}, {"member": "Nb_B", "note": "The defect bends or strains the whole cell, so its energies depend on the cell's size, and a substrate would change them.", "HSE06": 5.95, "r²SCAN+rVV10": 6.05, "rev-vdW-DF2": 6.21}, {"member": "Mo_B", "note": "The defect bends or strains the whole cell, so its energies depend on the cell's size, and a substrate would change them.", "HSE06": 6.6, "r²SCAN+rVV10": 6.75, "rev-vdW-DF2": 7.02}, {"member": "Ru_B", "note": "Its reservoir is a metal that HSE06 suits poorly. The defect bends or strains the whole cell, so its energies depend on the cell's size, and a substrate would change them.", "HSE06": 7.29, "r²SCAN+rVV10": 7.87, "rev-vdW-DF2": 7.81}, {"member": "Rh_B", "note": "Its reservoir is a metal that HSE06 suits poorly. The defect bends or strains the whole cell, so its energies depend on the cell's size, and a substrate would change them.", "HSE06": 6.75, "r²SCAN+rVV10": 7.34, "rev-vdW-DF2": 7.16}, {"member": "Pd_B", "note": "Its reservoir is a metal that HSE06 suits poorly. The defect bends or strains the whole cell, so its energies depend on the cell's size, and a substrate would change them.", "HSE06": 8.32, "r²SCAN+rVV10": 8.55, "rev-vdW-DF2": 8.22}, {"member": "Ag_B", "note": "The defect bends or strains the whole cell, so its energies depend on the cell's size, and a substrate would change them.", "HSE06": 9.6, "r²SCAN+rVV10": 9.39, "rev-vdW-DF2": 9.07}, {"member": "Cd_B", "note": "The defect bends or strains the whole cell, so its energies depend on the cell's size, and a substrate would change them.", "HSE06": 8.72, "r²SCAN+rVV10": 8.45, "rev-vdW-DF2": 8.15}, {"member": "In_B", "note": "The defect bends or strains the whole cell, so its energies depend on the cell's size, and a substrate would change them.", "HSE06": 6.87, "r²SCAN+rVV10": 6.74, "rev-vdW-DF2": 6.63}, {"member": "Sn_B", "note": "The defect bends or strains the whole cell, so its energies depend on the cell's size, and a substrate would change them.", "HSE06": 6.14, "r²SCAN+rVV10": 5.91, "rev-vdW-DF2": 5.78}, {"member": "Sb_B", "note": "The defect bends or strains the whole cell, so its energies depend on the cell's size, and a substrate would change them.", "HSE06": 4.73, "r²SCAN+rVV10": 4.64, "rev-vdW-DF2": 4.55}, {"member": "Ba_B", "note": "The defect bends or strains the whole cell, so its energies depend on the cell's size, and a substrate would change them.", "HSE06": 5.25, "r²SCAN+rVV10": 4.76, "rev-vdW-DF2": 4.64}, {"member": "La_B", "note": "The defect bends or strains the whole cell, so its energies depend on the cell's size, and a substrate would change them.", "HSE06": 2.8, "r²SCAN+rVV10": 2.64, "rev-vdW-DF2": 2.6}, {"member": "Lu_B", "note": "The defect bends or strains the whole cell, so its energies depend on the cell's size, and a substrate would change them.", "HSE06": 2.97, "r²SCAN+rVV10": 2.79, "rev-vdW-DF2": 2.73}, {"member": "Hf_B", "note": "The defect bends or strains the whole cell, so its energies depend on the cell's size, and a substrate would change them.", "HSE06": 4.08, "r²SCAN+rVV10": 3.98, "rev-vdW-DF2": 4.0}, {"member": "Ta_B", "note": "The defect bends or strains the whole cell, so its energies depend on the cell's size, and a substrate would change them.", "HSE06": 6.43, "r²SCAN+rVV10": 6.47, "rev-vdW-DF2": 6.52}, {"member": "W_B", "note": "The defect bends or strains the whole cell, so its energies depend on the cell's size, and a substrate would change them.", "HSE06": 7.85, "r²SCAN+rVV10": 7.91, "rev-vdW-DF2": 7.97}, {"member": "Re_B", "note": "Its reservoir is a metal that HSE06 suits poorly. The defect bends or strains the whole cell, so its energies depend on the cell's size, and a substrate would change them.", "HSE06": 8.67, "r²SCAN+rVV10": 8.9, "rev-vdW-DF2": 8.9}, {"member": "Os_B", "note": "Its reservoir is a metal that HSE06 suits poorly. The defect bends or strains the whole cell, so its energies depend on the cell's size, and a substrate would change them.", "HSE06": 8.88, "r²SCAN+rVV10": 9.24, "rev-vdW-DF2": 9.06}, {"member": "Ir_B", "note": "Its reservoir is a metal that HSE06 suits poorly. The defect bends or strains the whole cell, so its energies depend on the cell's size, and a substrate would change them.", "HSE06": 7.91, "r²SCAN+rVV10": 8.36, "rev-vdW-DF2": 8.09}, {"member": "Pt_B", "note": "Its reservoir is a metal that HSE06 suits poorly. The defect bends or strains the whole cell, so its energies depend on the cell's size, and a substrate would change them.", "HSE06": 8.7, "r²SCAN+rVV10": 9.01, "rev-vdW-DF2": 8.67}, {"member": "Au_B", "note": "The defect bends or strains the whole cell, so its energies depend on the cell's size, and a substrate would change them.", "HSE06": 9.97, "r²SCAN+rVV10": 9.9, "rev-vdW-DF2": 9.51}, {"member": "Hg_B", "note": "The defect bends or strains the whole cell, so its energies depend on the cell's size, and a substrate would change them.", "HSE06": 9.96, "r²SCAN+rVV10": 9.83, "rev-vdW-DF2": 9.43}, {"member": "Tl_B", "note": "The defect bends or strains the whole cell, so its energies depend on the cell's size, and a substrate would change them.", "HSE06": 8.59, "r²SCAN+rVV10": 8.17, "rev-vdW-DF2": 7.97}, {"member": "Pb_B", "note": "The defect bends or strains the whole cell, so its energies depend on the cell's size, and a substrate would change them.", "HSE06": 7.22, "r²SCAN+rVV10": 6.83, "rev-vdW-DF2": 6.66}, {"member": "Bi_B", "note": "The defect bends or strains the whole cell, so its energies depend on the cell's size, and a substrate would change them.", "HSE06": 5.55, "r²SCAN+rVV10": 5.4, "rev-vdW-DF2": 5.27}], "agreement": {"margin": 0.1, "all methods": {"on_each_member's_sign": {"agree": 54, "disagree": 0}, "on_each_pair's_order": {"agree": 1320, "disagree": 57, "too_close_to_tell": 54}}, "r²SCAN+rVV10 against HSE06": {"on_each_member's_sign": {"agree": 54, "disagree": 0}, "on_each_pair's_order": {"agree": 1348, "disagree": 32, "too_close_to_tell": 51}, "mean_difference": -0.0741, "mean_absolute_difference_as_percent_of_the_mean_size": 4.2, "mean_absolute_difference_in_changes_between_members_as_percent_of_their_mean_size": 14.2}, "rev-vdW-DF2 against HSE06": {"on_each_member's_sign": {"agree": 54, "disagree": 0}, "on_each_pair's_order": {"agree": 1324, "disagree": 53, "too_close_to_tell": 54}, "mean_difference": -0.159, "mean_absolute_difference_as_percent_of_the_mean_size": 5.9, "mean_absolute_difference_in_changes_between_members_as_percent_of_their_mean_size": 18.7}}}, {"quantity": "the (+1/0) level, in eV above the middle of each method's own gap", "methods_and_checks": ["Plane-wave DFT, of single defects or pairs in free-standing monolayers, in cells of 72 to 252 sites at Γ, with no spin–orbit coupling. Each charge's lowest shape and spin was searched for, and charged cells are corrected to a lone defect. HSE06, r²SCAN+rVV10 and rev-vdW-DF2 are relaxed on their own lattices. The screened hybrid, whose exact exchange follows the sheet's screening, is a single point on HSE06's structure. X_Y is X on a site of Y, v a vacancy, ad an adatom and i an interstitial. The levels missed their lab check, by about 15% of the gap against 12 that were measured on substrates, and ordered those no better than chance. HSE06's type of doping was right in 24 of 26 cases. No formation energy was checked against a measurement."], "members": [{"member": "v_B", "note": "No such level was found in or near the gap."}, {"member": "Li_B", "note": "HSE06's gap is 5.67 eV. At the charge +1, r²SCAN+rVV10 has another shape or spin than HSE06, and rev-vdW-DF2 starts from that.", "HSE06": -3.05, "screened hybrid": -2.78, "r²SCAN+rVV10": -3.2}, {"member": "Be_B", "note": "HSE06's gap is 5.67 eV. The defect overlaps its images, so this value depends on the cell's size. In r²SCAN+rVV10 it moves by -0.16 eV from Γ to the zone's boundary.", "HSE06": -3.26, "screened hybrid": -3.49, "r²SCAN+rVV10": -3.05, "rev-vdW-DF2": -2.66}, {"member": "C_B", "note": "HSE06's gap is 5.67 eV.", "HSE06": 0.19, "screened hybrid": 0.31, "r²SCAN+rVV10": -0.13, "rev-vdW-DF2": 0.06}, {"member": "N_B", "note": "HSE06's gap is 5.67 eV.", "HSE06": -1.55, "screened hybrid": -1.35, "r²SCAN+rVV10": -1.83, "rev-vdW-DF2": -1.67}, {"member": "O_B", "note": "HSE06's gap is 5.67 eV. At the charge 0 the same atoms were 3.5 eV lower as another defect, in HSE06, which isn't counted.", "HSE06": -2.51, "screened hybrid": -2.47, "r²SCAN+rVV10": -2.84, "rev-vdW-DF2": -2.47}, {"member": "Na_B", "note": "HSE06's gap is 5.67 eV.", "HSE06": -2.85, "screened hybrid": -2.57, "r²SCAN+rVV10": -3.09}, {"member": "Mg_B", "note": "HSE06's gap is 5.67 eV.", "HSE06": -2.83, "screened hybrid": -2.69, "r²SCAN+rVV10": -2.9, "rev-vdW-DF2": -2.56}, {"member": "Al_B", "note": "No such level was found in or near the gap."}, {"member": "Si_B", "note": "HSE06's gap is 5.67 eV.", "HSE06": -1.19, "screened hybrid": -1.04, "r²SCAN+rVV10": -1.55, "rev-vdW-DF2": -1.29}, {"member": "P_B", "note": "HSE06's gap is 5.67 eV.", "HSE06": -2.31, "screened hybrid": -2.03, "r²SCAN+rVV10": -2.51, "rev-vdW-DF2": -2.44}, {"member": "K_B", "note": "HSE06's gap is 5.67 eV.", "HSE06": -2.72, "screened hybrid": -2.43, "r²SCAN+rVV10": -2.98}, {"member": "Ca_B", "note": "HSE06's gap is 5.67 eV.", "HSE06": -2.47, "screened hybrid": -2.31, "r²SCAN+rVV10": -2.64, "rev-vdW-DF2": -2.42}, {"member": "Sc_B", "note": "No such level was found in or near the gap."}, {"member": "Ti_B", "note": "HSE06's gap is 5.67 eV.", "HSE06": -1.34, "screened hybrid": -1.25, "r²SCAN+rVV10": -1.48, "rev-vdW-DF2": -1.11}, {"member": "V_B", "note": "HSE06's gap is 5.67 eV.", "HSE06": -1.92, "screened hybrid": -1.82, "r²SCAN+rVV10": -1.88, "rev-vdW-DF2": -1.44}, {"member": "Cr_B", "note": "HSE06's gap is 5.67 eV.", "HSE06": -3.05, "screened hybrid": -3.03, "r²SCAN+rVV10": -2.88, "rev-vdW-DF2": -2.32}, {"member": "Mn_B", "note": "HSE06's gap is 5.67 eV.", "HSE06": -2.22, "screened hybrid": -2.08, "r²SCAN+rVV10": -2.03, "rev-vdW-DF2": -1.59}, {"member": "Fe_B", "note": "HSE06's gap is 5.67 eV.", "HSE06": -3.22, "screened hybrid": -3.22, "r²SCAN+rVV10": -2.83, "rev-vdW-DF2": -2.01}, {"member": "Co_B", "note": "HSE06's gap is 5.67 eV.", "HSE06": -3.25, "screened hybrid": -3.02, "r²SCAN+rVV10": -3.01, "rev-vdW-DF2": -2.58}, {"member": "Ni_B", "note": "HSE06's gap is 5.67 eV.", "HSE06": -3.02, "screened hybrid": -2.87, "r²SCAN+rVV10": -2.93, "rev-vdW-DF2": -2.48}, {"member": "Cu_B", "note": "No such level was found in or near the gap."}, {"member": "Zn_B", "note": "HSE06's gap is 5.67 eV.", "HSE06": -3.05, "screened hybrid": -2.92, "r²SCAN+rVV10": -3.04, "rev-vdW-DF2": -2.64}, {"member": "Ga_B", "note": "No such level was found in or near the gap."}, {"member": "Ge_B", "note": "HSE06's gap is 5.67 eV.", "HSE06": -1.97, "screened hybrid": -1.84, "r²SCAN+rVV10": -2.34, "rev-vdW-DF2": -2.1}, {"member": "As_B", "note": "HSE06's gap is 5.67 eV.", "HSE06": -3.27, "screened hybrid": -3.11}, {"member": "Sr_B", "note": "HSE06's gap is 5.67 eV.", "HSE06": -2.31, "screened hybrid": -2.08, "r²SCAN+rVV10": -2.49, "rev-vdW-DF2": -2.33}, {"member": "Y_B", "note": "HSE06's gap is 5.67 eV.", "HSE06": -3.31, "screened hybrid": -3.19}, {"member": "Zr_B", "note": "HSE06's gap is 5.67 eV.", "HSE06": -0.77, "screened hybrid": -0.67, "r²SCAN+rVV10": -1.05, "rev-vdW-DF2": -0.72}, {"member": "Nb_B", "note": "HSE06's gap is 5.67 eV.", "HSE06": -0.98, "screened hybrid": -0.86, "r²SCAN+rVV10": -1.18, "rev-vdW-DF2": -0.86}, {"member": "Mo_B", "note": "HSE06's gap is 5.67 eV.", "HSE06": -2.05, "screened hybrid": -1.99, "r²SCAN+rVV10": -2.2, "rev-vdW-DF2": -1.76}, {"member": "Ru_B", "note": "HSE06's gap is 5.67 eV.", "HSE06": -2.36, "screened hybrid": -2.18, "r²SCAN+rVV10": -2.38, "rev-vdW-DF2": -2.12}, {"member": "Rh_B", "note": "HSE06's gap is 5.67 eV.", "HSE06": -3.08, "screened hybrid": -3.0, "r²SCAN+rVV10": -2.97}, {"member": "Pd_B", "note": "HSE06's gap is 5.67 eV.", "HSE06": -2.43, "screened hybrid": -2.33, "r²SCAN+rVV10": -2.51, "rev-vdW-DF2": -2.23}, {"member": "Ag_B", "note": "HSE06's gap is 5.67 eV. At the charge +1 the carrier is lower when spread over the cell in r²SCAN+rVV10, where a higher state that holds it is counted.", "HSE06": -3.18, "screened hybrid": -2.96, "r²SCAN+rVV10": -3.28}, {"member": "Cd_B", "note": "HSE06's gap is 5.67 eV.", "HSE06": -2.72, "screened hybrid": -2.57, "r²SCAN+rVV10": -2.83, "rev-vdW-DF2": -2.53}, {"member": "In_B", "note": "No such level was found in or near the gap."}, {"member": "Sn_B", "note": "HSE06's gap is 5.67 eV.", "HSE06": -3.19, "screened hybrid": -3.14}, {"member": "Sb_B", "note": "No such level was found in or near the gap."}, {"member": "Ba_B", "note": "HSE06's gap is 5.67 eV.", "HSE06": -2.25, "screened hybrid": -2.06, "r²SCAN+rVV10": -2.44, "rev-vdW-DF2": -2.29}, {"member": "La_B", "note": "HSE06's gap is 5.67 eV.", "HSE06": -3.13, "screened hybrid": -2.94, "r²SCAN+rVV10": -3.05}, {"member": "Lu_B", "note": "HSE06's gap is 5.67 eV. The defect overlaps its images, so this value depends on the cell's size.", "HSE06": -3.29, "screened hybrid": -3.51}, {"member": "Hf_B", "note": "HSE06's gap is 5.67 eV.", "HSE06": -0.92, "screened hybrid": -0.8, "r²SCAN+rVV10": -1.2, "rev-vdW-DF2": -0.87}, {"member": "Ta_B", "note": "HSE06's gap is 5.67 eV.", "HSE06": -0.44, "screened hybrid": -0.29, "r²SCAN+rVV10": -0.65, "rev-vdW-DF2": -0.39}, {"member": "W_B", "note": "HSE06's gap is 5.67 eV.", "HSE06": -1.46, "screened hybrid": -1.35, "r²SCAN+rVV10": -1.65, "rev-vdW-DF2": -1.3}, {"member": "Re_B", "note": "HSE06's gap is 5.67 eV.", "HSE06": -1.01, "screened hybrid": -0.83, "r²SCAN+rVV10": -1.19, "rev-vdW-DF2": -1.05}, {"member": "Os_B", "note": "HSE06's gap is 5.67 eV.", "HSE06": -1.96, "screened hybrid": -1.78, "r²SCAN+rVV10": -2.06, "rev-vdW-DF2": -1.85}, {"member": "Ir_B", "note": "HSE06's gap is 5.67 eV.", "HSE06": -2.76, "screened hybrid": -2.64, "r²SCAN+rVV10": -2.78}, {"member": "Pt_B", "note": "HSE06's gap is 5.67 eV.", "HSE06": -2.0, "screened hybrid": -1.88, "r²SCAN+rVV10": -2.13, "rev-vdW-DF2": -1.89}, {"member": "Au_B", "note": "HSE06's gap is 5.67 eV.", "HSE06": -3.1, "screened hybrid": -3.02, "r²SCAN+rVV10": -3.09, "rev-vdW-DF2": -2.66}, {"member": "Hg_B", "note": "HSE06's gap is 5.67 eV.", "HSE06": -2.76, "screened hybrid": -2.6, "r²SCAN+rVV10": -2.86, "rev-vdW-DF2": -2.57}, {"member": "Tl_B", "note": "HSE06's gap is 5.67 eV. At the charge +1 the carrier is lower when spread over the cell in r²SCAN+rVV10, where a higher state that holds it is counted.", "HSE06": -3.06, "screened hybrid": -2.81, "r²SCAN+rVV10": -3.31}, {"member": "Pb_B", "note": "HSE06's gap is 5.67 eV.", "HSE06": -2.82, "screened hybrid": -2.7, "r²SCAN+rVV10": -2.92, "rev-vdW-DF2": -2.57}, {"member": "Bi_B", "note": "No such level was found in or near the gap."}], "agreement": {"margin": 0.1, "all methods": {"on_each_member's_sign": {"agree": 45, "disagree": 1}, "on_each_pair's_order": {"agree": 803, "disagree": 65, "too_close_to_tell": 167}}, "screened hybrid against HSE06": {"on_each_member's_sign": {"agree": 46, "disagree": 0}, "on_each_pair's_order": {"agree": 909, "disagree": 0, "too_close_to_tell": 126}, "mean_difference": 0.131, "mean_absolute_difference_as_percent_of_the_mean_size": 6.4, "mean_absolute_difference_in_changes_between_members_as_percent_of_their_mean_size": 10.6}, "r²SCAN+rVV10 against HSE06": {"on_each_member's_sign": {"agree": 41, "disagree": 1}, "on_each_pair's_order": {"agree": 703, "disagree": 16, "too_close_to_tell": 142}, "mean_difference": -0.1, "mean_absolute_difference_as_percent_of_the_mean_size": 7.6, "mean_absolute_difference_in_changes_between_members_as_percent_of_their_mean_size": 20.4}, "rev-vdW-DF2 against HSE06": {"on_each_member's_sign": {"agree": 33, "disagree": 0, "too_close_to_tell": 1}, "on_each_pair's_order": {"agree": 447, "disagree": 29, "too_close_to_tell": 85}, "mean_difference": 0.224, "mean_absolute_difference_as_percent_of_the_mean_size": 12.6, "mean_absolute_difference_in_changes_between_members_as_percent_of_their_mean_size": 32.5}}}, {"quantity": "the (0/-1) level, in eV above the middle of each method's own gap", "methods_and_checks": ["Plane-wave DFT, of single defects or pairs in free-standing monolayers, in cells of 72 to 252 sites at Γ, with no spin–orbit coupling. Each charge's lowest shape and spin was searched for, and charged cells are corrected to a lone defect. HSE06, r²SCAN+rVV10 and rev-vdW-DF2 are relaxed on their own lattices. The screened hybrid, whose exact exchange follows the sheet's screening, is a single point on HSE06's structure. X_Y is X on a site of Y, v a vacancy, ad an adatom and i an interstitial. The levels missed their lab check, by about 15% of the gap against 12 that were measured on substrates, and ordered those no better than chance. HSE06's type of doping was right in 24 of 26 cases. No formation energy was checked against a measurement."], "members": [{"member": "v_B", "note": "HSE06's gap is 5.67 eV.", "HSE06": -0.59, "screened hybrid": -0.24, "r²SCAN+rVV10": -0.88, "rev-vdW-DF2": -0.88}, {"member": "Li_B", "note": "HSE06's gap is 5.67 eV.", "HSE06": 0.01, "screened hybrid": 0.28, "r²SCAN+rVV10": -0.2, "rev-vdW-DF2": -0.15}, {"member": "Be_B", "note": "HSE06's gap is 5.67 eV.", "HSE06": -1.56, "screened hybrid": -1.47, "r²SCAN+rVV10": -1.53, "rev-vdW-DF2": -1.16}, {"member": "C_B", "note": "HSE06's gap is 5.67 eV. In r²SCAN+rVV10, rev-vdW-DF2 and r²SCAN+rVV10 with spin–orbit coupling electrons reach far into the cell's vacuum, so that state may not be bound.", "HSE06": 3.02, "screened hybrid": 3.35, "r²SCAN+rVV10": 2.65, "rev-vdW-DF2": 2.5}, {"member": "N_B", "note": "HSE06's gap is 5.67 eV.", "HSE06": 2.96, "screened hybrid": 3.07, "r²SCAN+rVV10": 2.4, "rev-vdW-DF2": 2.57}, {"member": "O_B", "note": "HSE06's gap is 5.67 eV. At the charge 0 the same atoms were 3.5 eV lower as another defect, in HSE06, which isn't counted.", "HSE06": 0.7, "screened hybrid": 1.0, "r²SCAN+rVV10": 0.46, "rev-vdW-DF2": 0.49}, {"member": "Na_B", "note": "HSE06's gap is 5.67 eV.", "HSE06": 0.46, "screened hybrid": 0.73, "r²SCAN+rVV10": 0.22, "rev-vdW-DF2": 0.24}, {"member": "Mg_B", "note": "HSE06's gap is 5.67 eV.", "HSE06": -0.91, "screened hybrid": -0.71, "r²SCAN+rVV10": -1.0, "rev-vdW-DF2": -0.74}, {"member": "Al_B", "note": "HSE06's gap is 5.67 eV.", "HSE06": 1.86, "screened hybrid": 2.04, "r²SCAN+rVV10": 1.46, "rev-vdW-DF2": 1.63}, {"member": "Si_B", "note": "HSE06's gap is 5.67 eV.", "HSE06": 1.56, "screened hybrid": 1.9, "r²SCAN+rVV10": 1.3, "rev-vdW-DF2": 1.2}, {"member": "P_B", "note": "No such level was found in or near the gap."}, {"member": "K_B", "note": "HSE06's gap is 5.67 eV.", "HSE06": 0.65, "screened hybrid": 0.94, "r²SCAN+rVV10": 0.39, "rev-vdW-DF2": 0.41}, {"member": "Ca_B", "note": "HSE06's gap is 5.67 eV.", "HSE06": -0.39, "screened hybrid": -0.15, "r²SCAN+rVV10": -0.52, "rev-vdW-DF2": -0.35}, {"member": "Sc_B", "note": "HSE06's gap is 5.67 eV. In HSE06, the screened hybrid, r²SCAN+rVV10, rev-vdW-DF2 and r²SCAN+rVV10 with spin–orbit coupling electrons reach far into the cell's vacuum, so that state may not be bound.", "HSE06": 1.98, "screened hybrid": 2.17, "r²SCAN+rVV10": 1.68, "rev-vdW-DF2": 1.89}, {"member": "Ti_B", "note": "HSE06's gap is 5.67 eV. In r²SCAN+rVV10, rev-vdW-DF2 and r²SCAN+rVV10 with spin–orbit coupling electrons reach far into the cell's vacuum, so that state may not be bound.", "HSE06": 2.18, "screened hybrid": 2.36, "r²SCAN+rVV10": 1.97, "rev-vdW-DF2": 2.18}, {"member": "V_B", "note": "HSE06's gap is 5.67 eV.", "HSE06": 1.39, "screened hybrid": 1.5, "r²SCAN+rVV10": 1.14, "rev-vdW-DF2": 1.44}, {"member": "Cr_B", "note": "HSE06's gap is 5.67 eV.", "HSE06": 2.0, "screened hybrid": 2.22, "r²SCAN+rVV10": 1.94, "rev-vdW-DF2": 2.05}, {"member": "Mn_B", "note": "HSE06's gap is 5.67 eV.", "HSE06": 0.53, "screened hybrid": 0.67, "r²SCAN+rVV10": 0.58, "rev-vdW-DF2": 0.94}, {"member": "Fe_B", "note": "HSE06's gap is 5.67 eV.", "HSE06": 0.8, "screened hybrid": 1.05, "r²SCAN+rVV10": 0.73, "rev-vdW-DF2": 0.85}, {"member": "Co_B", "note": "HSE06's gap is 5.67 eV.", "HSE06": 0.32, "screened hybrid": 0.37, "r²SCAN+rVV10": 0.61, "rev-vdW-DF2": 1.29}, {"member": "Ni_B", "note": "HSE06's gap is 5.67 eV.", "HSE06": -0.34, "screened hybrid": -0.26, "r²SCAN+rVV10": -0.23, "rev-vdW-DF2": 0.22}, {"member": "Cu_B", "note": "HSE06's gap is 5.67 eV.", "HSE06": 0.01, "screened hybrid": 0.25, "r²SCAN+rVV10": 0.05, "rev-vdW-DF2": 0.16}, {"member": "Zn_B", "note": "HSE06's gap is 5.67 eV.", "HSE06": -0.99, "screened hybrid": -0.84, "r²SCAN+rVV10": -1.04, "rev-vdW-DF2": -0.8}, {"member": "Ga_B", "note": "HSE06's gap is 5.67 eV.", "HSE06": 1.59, "screened hybrid": 1.74, "r²SCAN+rVV10": 1.17, "rev-vdW-DF2": 1.34}, {"member": "Ge_B", "note": "HSE06's gap is 5.67 eV.", "HSE06": 0.49, "screened hybrid": 0.75, "r²SCAN+rVV10": 0.16, "rev-vdW-DF2": 0.15}, {"member": "As_B", "note": "No such level was found in or near the gap."}, {"member": "Sr_B", "note": "HSE06's gap is 5.67 eV.", "HSE06": -0.23, "screened hybrid": -0.03, "r²SCAN+rVV10": -0.36, "rev-vdW-DF2": -0.21}, {"member": "Y_B", "note": "HSE06's gap is 5.67 eV. In HSE06, the screened hybrid, r²SCAN+rVV10, rev-vdW-DF2 and r²SCAN+rVV10 with spin–orbit coupling electrons reach far into the cell's vacuum, so that state may not be bound.", "HSE06": 1.92, "screened hybrid": 2.09, "r²SCAN+rVV10": 1.6, "rev-vdW-DF2": 1.8}, {"member": "Zr_B", "note": "HSE06's gap is 5.67 eV. In HSE06, the screened hybrid, r²SCAN+rVV10 and r²SCAN+rVV10 with spin–orbit coupling electrons reach far into the cell's vacuum, so that state may not be bound.", "HSE06": 2.53, "screened hybrid": 2.72, "r²SCAN+rVV10": 2.23}, {"member": "Nb_B", "note": "HSE06's gap is 5.67 eV. In rev-vdW-DF2 electrons reach far into the cell's vacuum, so that state may not be bound.", "HSE06": 1.85, "screened hybrid": 2.02, "r²SCAN+rVV10": 1.55, "rev-vdW-DF2": 1.77}, {"member": "Mo_B", "note": "HSE06's gap is 5.67 eV. In HSE06, the screened hybrid, r²SCAN+rVV10, rev-vdW-DF2 and r²SCAN+rVV10 with spin–orbit coupling electrons reach far into the cell's vacuum, so that state may not be bound.", "HSE06": 2.34, "screened hybrid": 2.47, "r²SCAN+rVV10": 1.99, "rev-vdW-DF2": 2.18}, {"member": "Ru_B", "note": "HSE06's gap is 5.67 eV.", "HSE06": 1.15, "screened hybrid": 1.4, "r²SCAN+rVV10": 0.97, "rev-vdW-DF2": 1.0}, {"member": "Rh_B", "note": "HSE06's gap is 5.67 eV.", "HSE06": 1.66, "screened hybrid": 1.81, "r²SCAN+rVV10": 1.44, "rev-vdW-DF2": 1.59}, {"member": "Pd_B", "note": "HSE06's gap is 5.67 eV.", "HSE06": 0.4, "screened hybrid": 0.51, "r²SCAN+rVV10": 0.23, "rev-vdW-DF2": 0.51}, {"member": "Ag_B", "note": "HSE06's gap is 5.67 eV.", "HSE06": 0.38, "screened hybrid": 0.64, "r²SCAN+rVV10": 0.2, "rev-vdW-DF2": 0.26}, {"member": "Cd_B", "note": "HSE06's gap is 5.67 eV.", "HSE06": -0.6, "screened hybrid": -0.38, "r²SCAN+rVV10": -0.71, "rev-vdW-DF2": -0.51}, {"member": "In_B", "note": "HSE06's gap is 5.67 eV.", "HSE06": 0.28, "screened hybrid": 0.37, "r²SCAN+rVV10": -0.15, "rev-vdW-DF2": 0.13}, {"member": "Sn_B", "note": "HSE06's gap is 5.67 eV.", "HSE06": -0.28, "screened hybrid": -0.06, "r²SCAN+rVV10": -0.59, "rev-vdW-DF2": -0.49}, {"member": "Sb_B", "note": "HSE06's gap is 5.67 eV.", "HSE06": 2.75, "screened hybrid": 2.95, "r²SCAN+rVV10": 2.35, "rev-vdW-DF2": 2.42}, {"member": "Ba_B", "note": "HSE06's gap is 5.67 eV.", "HSE06": -0.14, "screened hybrid": 0.13, "r²SCAN+rVV10": -0.28, "rev-vdW-DF2": -0.14}, {"member": "La_B", "note": "HSE06's gap is 5.67 eV. In HSE06, the screened hybrid, r²SCAN+rVV10, rev-vdW-DF2, r²SCAN+rVV10 with spin–orbit coupling and r²SCAN+rVV10 in the large cell electrons reach far into the cell's vacuum, so that state may not be bound.", "HSE06": 2.31, "screened hybrid": 2.51, "r²SCAN+rVV10": 1.98, "rev-vdW-DF2": 2.09}, {"member": "Lu_B", "note": "HSE06's gap is 5.67 eV. In HSE06, the screened hybrid, r²SCAN+rVV10, rev-vdW-DF2 and r²SCAN+rVV10 with spin–orbit coupling electrons reach far into the cell's vacuum, so that state may not be bound.", "HSE06": 1.86, "screened hybrid": 2.03, "r²SCAN+rVV10": 1.57, "rev-vdW-DF2": 1.76}, {"member": "Hf_B", "note": "HSE06's gap is 5.67 eV. The defect overlaps its images, so this value depends on the cell's size. In r²SCAN+rVV10 it moves by +0.18 eV from Γ to the zone's boundary. In HSE06, the screened hybrid, r²SCAN+rVV10, rev-vdW-DF2 and r²SCAN+rVV10 with spin–orbit coupling electrons reach far into the cell's vacuum, so that state may not be bound.", "HSE06": 2.86, "screened hybrid": 3.26, "r²SCAN+rVV10": 2.52, "rev-vdW-DF2": 2.54}, {"member": "Ta_B", "note": "HSE06's gap is 5.67 eV. In rev-vdW-DF2 electrons reach far into the cell's vacuum, so that state may not be bound.", "HSE06": 2.25, "screened hybrid": 2.42, "r²SCAN+rVV10": 1.94, "rev-vdW-DF2": 2.1}, {"member": "W_B", "note": "HSE06's gap is 5.67 eV.", "HSE06": 2.27, "screened hybrid": 2.43, "r²SCAN+rVV10": 1.96, "rev-vdW-DF2": 2.13}, {"member": "Re_B", "note": "HSE06's gap is 5.67 eV.", "HSE06": 2.25, "screened hybrid": 2.54, "r²SCAN+rVV10": 1.97, "rev-vdW-DF2": 1.88}, {"member": "Os_B", "note": "HSE06's gap is 5.67 eV.", "HSE06": 1.46, "screened hybrid": 1.73, "r²SCAN+rVV10": 1.23, "rev-vdW-DF2": 1.2}, {"member": "Ir_B", "note": "HSE06's gap is 5.67 eV.", "HSE06": 2.05, "screened hybrid": 2.21, "r²SCAN+rVV10": 1.75, "rev-vdW-DF2": 1.87}, {"member": "Pt_B", "note": "HSE06's gap is 5.67 eV.", "HSE06": 0.87, "screened hybrid": 0.99, "r²SCAN+rVV10": 0.65, "rev-vdW-DF2": 0.87}, {"member": "Au_B", "note": "HSE06's gap is 5.67 eV.", "HSE06": 0.6, "screened hybrid": 0.83, "r²SCAN+rVV10": 0.4, "rev-vdW-DF2": 0.48}, {"member": "Hg_B", "note": "HSE06's gap is 5.67 eV.", "HSE06": -0.45, "screened hybrid": -0.22, "r²SCAN+rVV10": -0.55, "rev-vdW-DF2": -0.38}, {"member": "Tl_B", "note": "HSE06's gap is 5.67 eV. At the charge -1, r²SCAN+rVV10 has another shape or spin than HSE06, and rev-vdW-DF2 starts from that.", "HSE06": -0.03, "screened hybrid": 0.19, "r²SCAN+rVV10": -0.17, "rev-vdW-DF2": -0.08}, {"member": "Pb_B", "note": "HSE06's gap is 5.67 eV.", "HSE06": -0.77, "screened hybrid": -0.56, "r²SCAN+rVV10": -0.91, "rev-vdW-DF2": -0.67}, {"member": "Bi_B", "note": "HSE06's gap is 5.67 eV.", "HSE06": 2.48, "screened hybrid": 2.66, "r²SCAN+rVV10": 2.09, "rev-vdW-DF2": 2.19}], "agreement": {"margin": 0.1, "all methods": {"on_each_member's_sign": {"agree": 44, "disagree": 5, "too_close_to_tell": 3}, "on_each_pair's_order": {"agree": 1183, "disagree": 37, "too_close_to_tell": 106}}, "screened hybrid against HSE06": {"on_each_member's_sign": {"agree": 46, "disagree": 1, "too_close_to_tell": 5}, "on_each_pair's_order": {"agree": 1250, "disagree": 0, "too_close_to_tell": 76}, "mean_difference": 0.204, "mean_absolute_difference_as_percent_of_the_mean_size": 16.0, "mean_absolute_difference_in_changes_between_members_as_percent_of_their_mean_size": 6.0}, "r²SCAN+rVV10 against HSE06": {"on_each_member's_sign": {"agree": 48, "disagree": 1, "too_close_to_tell": 3}, "on_each_pair's_order": {"agree": 1230, "disagree": 9, "too_close_to_tell": 87}, "mean_difference": -0.218, "mean_absolute_difference_as_percent_of_the_mean_size": 18.7, "mean_absolute_difference_in_changes_between_members_as_percent_of_their_mean_size": 11.9}, "rev-vdW-DF2 against HSE06": {"on_each_member's_sign": {"agree": 47, "disagree": 1, "too_close_to_tell": 3}, "on_each_pair's_order": {"agree": 1151, "disagree": 22, "too_close_to_tell": 102}, "mean_difference": -0.0678, "mean_absolute_difference_as_percent_of_the_mean_size": 16.2, "mean_absolute_difference_in_changes_between_members_as_percent_of_their_mean_size": 19.3}}}]}